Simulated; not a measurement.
{"formula": "C32H24N2O2", "space_group": "P-1", "property": "refractive index and optical absorption", "method": {"name": "r²SCAN+rVV10 by independent particles, moved to HSE06's gap, without excitons, local fields, phonons or spin–orbit coupling", "program": "dft", "known_error": "In our tests on three crystals of molecules or rare-gas atoms the refractive index was 6 to 9% too high, partly because their relaxed cells are denser than the measured ones."}, "notes": ["Local fields, which are strong in a molecule or a molecular ion, would lower the index most along its bonds, and can halve the birefringence, though they hardly changed a carbonate's.", "The onsets rest on HSE06's gap, which is too narrow in such crystals, and leave out excitons, which lower a real edge and so take back much of that error, or reverse it. In our two tests, that gap lay 0.3 and 0.4 eV above the measured edge of absorption.", "Coordinates of k are in the reciprocal axes of the conventional cell.", "The remaining notes are on the crystal's structure and ground state.", "In a crystal of molecules, the gap in r²SCAN+rVV10 was typically 35 to 45% narrower than by G₀W₀ in our tests."], "structure": {"cell": {"a": 8.543, "b": 8.901, "c": 8.975, "alpha": 61.38, "beta": 66.47, "gamma": 69.39}, "sites": [["C", "2i", 0.0018, 0.2244, 0.2605], ["C", "2i", 0.048, 0.3614, 0.2548], ["C", "2i", 0.084, 0.1667, 0.1213], ["C", "2i", 0.1554, 0.6521, 0.4689], ["C", "2i", 0.1773, 0.4475, 0.1039], ["C", "2i", 0.2004, 0.1662, 0.748], ["C", "2i", 0.2155, 0.2391, 0.9775], ["C", "2i", 0.2628, 0.3831, 0.9669], ["C", "2i", 0.2786, 0.1006, 0.6171], ["C", "2i", 0.2998, 0.172, 0.8362], ["C", "2i", 0.3255, 0.6719, 0.9553], ["C", "2i", 0.3867, 0.475, 0.8201], ["C", "2i", 0.4189, 0.6183, 0.8141], ["C", "2i", 0.443, 0.9584, 0.3411], ["C", "2i", 0.4586, 0.0354, 0.5695], ["C", "2i", 0.4798, 0.11, 0.7875], ["H", "2i", 0.0424, 0.0609, 0.1282], ["H", "2i", 0.1009, 0.8372, 0.6301], ["H", "2i", 0.0614, 0.2199, 0.7795], ["H", "2i", 0.1094, 0.7925, 0.4013], ["H", "2i", 0.188, 0.588, 0.3801], ["H", "2i", 0.1967, 0.103, 0.5496], ["H", "2i", 0.2685, 0.6337, 0.5089], ["H", "2i", 0.304, 0.0096, 0.3686], ["H", "2i", 0.3481, 0.7866, 0.9517], ["H", "2i", 0.4553, 0.4317, 0.7124], ["H", "2i", 0.4395, 0.8884, 0.1458], ["H", "2i", 0.5151, 0.6886, 0.7035], ["O", "2i", 0.0214, 0.5751, 0.6183], ["N", "2i", 0.2095, 0.5902, 0.0958]], "relaxed_in": "r²SCAN+rVV10", "starting_structure": "a measured one from the Crystallography Open Database"}, "values": {"refractive_index_at_long_wavelengths": 1.94, "electronic_permittivity": 3.78, "refractive_index_at_589_nm": 2.06, "refractive_index_at_589_nm_by_polarisation": {"at 51° from a": 1.67, "at 39° from a": 2.09, "at 31° from c": 2.37}, "birefringence_at_long_wavelengths": 0.527, "birefringence_at_589_nm": 0.694, "abbe_number": 8.8, "onset_of_direct_absorption_at_1_per_μm_eV": 3.24, "onset_above_band_gap_eV": 0.02, "onset_of_direct_absorption_at_10_per_μm_eV": 3.26, "direct_absorption_at_589_nm_per_μm": 0, "efficiency_of_an_ideal_solar_cell_0.5_μm_thick_by_direct_absorption_percent": 2.6}, "ground_state": {"method": "r²SCAN+rVV10", "program": "dft", "energy_above_hull_meV_per_atom": 197, "magnetic_order": "none"}, "notes_on_the_results": {"notes": ["Every transition is moved up by 0.65 eV, which makes the least direct gap 3.24 eV, as in HSE06. The band gap in HSE06 is 3.21 eV, and without phonons nothing is absorbed between the two.", "The transition across r²SCAN+rVV10's least direct gap, at a point near k = (0.49, 0.29, −0.24), is allowed: its Kane energy 2|p|²/m is 1.23 eV, as a mean over polarisations.", "Some polarisation reaches 1 per μm at 3.24 eV, and at 4.29 eV all of them do, a spread of 1.05 eV. The first polarisation lies at 34° from c and the last at 47° from a, 81° apart.", "Up to 10 eV, the mean ε₂, smoothed by 0.1 eV, has 5 peaks, of which the lowest in energy and the most prominent are 4.5 at 3.4 eV, 6.2 at 4.8 eV, 4.2 at 5.8 eV and 2.3 at 6.5 eV."]}, "run_times": {"this_property": ["HSE06 single point with band energies (60 atoms, 3×3×3 k-mesh, bands at 10 k-points): 26 s on 32 vCPUs (Intel Xeon).", "r²SCAN+rVV10 single point with independent-particle optics (60 atoms, 36 k-points, 224 bands, k·p interpolation between the k-points): 67 s on 16 vCPUs (Intel Xeon).", "r²SCAN+rVV10 single point with independent-particle optics (60 atoms, 36 k-points, 1 k-point for the optics, 82 empty bands): 28 s on 16 vCPUs (Intel Xeon).", "Together these used 39 vCPU-minutes."]}}